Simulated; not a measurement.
{"formula": "Li2RuF6", "space_group": "P4_2/mnm", "property": "altermagnetism and spin splitting", "method": {"name": "r²SCAN", "program": "dft", "known_error": "Its classing of a given order agreed with a second analysis for all 137 antiferromagnets in our tests, so it is as sure as the calculated order and structure."}, "notes": ["The remaining notes are on the crystal's structure and ground state.", "r²SCAN can choose the wrong magnetic order, or give one to a crystal that really has none."], "caution": "Some of these results are doubtful; see the notes after them.", "structure": {"cell": {"a": 4.601, "c": 9.136}, "sites": [["Li", "4e", 0, 0, 0.3317], ["Ru", "2a", 0, 0, 0], ["F", "4f", 0.2907, 0.2907, 0], ["F", "8j", 0.3039, 0.3039, 0.3392]], "relaxed_in": "r²SCAN", "starting_structure": "a calculated one from the Materials Project"}, "values": {"is_altermagnet": false, "largest_spin_moment_within_a_sphere_μB": 1.17, "best_other_order_less_best_altermagnet_meV_per_magnetic_atom": -0.7}, "ground_state": {"method": "r²SCAN", "program": "dft", "energy_above_hull_meV_per_atom": 0, "magnetic_order": "antiferromagnetic"}, "notes_on_the_results": {"notes": ["In the calculated order, spins are opposed in all of the Ru–Ru pairs at 4.60 Å and in half at 5.61 Å. The real crystal's pattern can be another.", "It isn't an altermagnet, since a translation takes one spin's atoms to the other's, which makes the two spins' bands the same at every k-point. Of the orders that were searched, the best altermagnet lies within 1 meV per Ru of it, which is too close to rank. That compares the best order of each sort on the structure and k-points of the search's rougher runs, and so leaves out what each gains by relaxing.", "The remaining notes are on the crystal's structure and ground state.", "Without a U, the gap in r²SCAN of a compound with moments on an open d shell can be several times too narrow.", "The ground state leaves out spin–orbit coupling, which is strong on Ru, and can change or remove the moments, and with them the order and any gap."]}}